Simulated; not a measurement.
{"subject": "Diffusion of one W adatom on Al(111) with Pd in a quarter of its top layer", "series": ["Adatoms on Al(111) with Pd in a quarter of its top layer, in which the adatom changes", "W adatoms on Al(111), with a solute in a quarter of its top layer, in which the solute changes"], "substrate": "The cell has Al₆₀Pd₄ and one adatom, in 11.28 × 11.28 Å at 60°, and is 22.4 Å high. It was cut from the fcc crystal (a = 3.990 Å in r²SCAN+rVV10), with close-packed rows along x, and its lowest 32 atoms are held. The added element's arrangement is a chosen model, p(2×2), and wasn't compared with others, such as mixed, clustered or misfitted ones. The clean slab was relaxed in each semilocal method, also from one random shake, which found nothing lower by over 0.02 eV. No other reconstruction was tried, whatever the real face does.", "method": {"r²SCAN+rVV10": "Plane-wave PAW in the DFT code, with a cutoff of 450 eV (the middle of a smooth one), 3 × 3 k-points centred on Γ, Gaussian smearing of 0.15 eV extrapolated to zero, and a dipole correction. Spin is collinear, with a free moment. Each site and saddle is converged to 0.03 eV/Å on DFT's own forces, and each saddle's DFT curvature along its path is negative or nearly zero, unless a doubt says otherwise. Forces had an SCF tolerance of 1e-6 eV an atom, which is looser than the default. Each energy had the default, and the program's search for lower electronic states.", "PBEsol": "Converged in the same way at its own lattice constant (+0.6%), with a cutoff of 420 eV. r²SCAN+rVV10's points didn't give its barriers, so it had a search of its own, from those paths.", "RPBE": "Converged in the same way at its own lattice constant (+1.9%), with a cutoff of 420 eV. Its points began at r²SCAN+rVV10's, and it had no search of its own for other sites or paths.", "search": "The learned potential PET-MAD-S v1.6.0 and then PET-OMat-S v1.0.0, corrected to this case's 37 r²SCAN+rVV10 points, proposed the structures. From 9 unlike places it found 4 sites and traced 5 paths between sites, and 3 exchanges with one surface atom, of which DFT followed the lowest if it came within about 0.6 eV of the hops. Every energy here is DFT's, but which sites a saddle joins, and the stability of each point in other directions, rest on that corrected potential.", "left_out": "The energies have no zero-point or thermal part, and no spin–orbit coupling. The cell is neutral, and the surface has no defects but those named."}, "known_errors": ["No measurement on a strained, capped, alloyed or partly covered metal was compared. Against 87 measured barriers on flat faces, mostly of metals, r²SCAN+rVV10's median error is 26% (0.08 eV), more often too high than too low, which misses our mark of 20%. Between cases that share an adatom or a substrate and differ by over 0.1 eV, it has the right order in 169 of 186 pairs, with a mean error of 47% of the mean difference. The measurements have errors too, and those of different laboratories sometimes differ severalfold. On the 67 that all three have, the median errors are 25% in r²SCAN+rVV10, 26% in PBEsol and 19% in RPBE.", "Against 26 measured adsorption energies of metal atoms, nearly all on metals, r²SCAN+rVV10's median error is 26% (0.53 eV; always guessing the measured median gives 15%), and it binds too strongly in 21. That misses our mark of 10%.", "A harder search from other starts, begun on another potential, was made for 24 random cases of this sort. It changed none of 31 barriers by over 0.03 eV, and 2 more had a value in only one of the searches. Rearranged structures are only met by chance, and it met one over 0.1 eV below the usual search's lowest in 1 of those cases. In one its lowest site was 1.6 eV (20%) higher.", "In 15 random cases on flat metals, two more layers with a finer k-mesh and more vacuum changed barriers by a mean of 0.01 eV (2% of their mean size) and at most 0.03 eV, and adsorption energies by a mean of 0.04 eV (1% or less of their mean size) and at most 0.14 eV. In 1 case the larger cell gave no barrier. In one more the two cells' lowest sites were unlike structures, 2.8 eV apart.", "In 11 random cases on flat metals, a wider cell changed barriers by a mean of 0.01 eV (3% of their mean size) and at most 0.07 eV, and adsorption energies by a mean of 0.04 eV (1% of their mean size) and at most 0.11 eV. In one more the two cells' lowest sites were unlike structures, 1.1 eV apart."], "meanings": "An adsorption energy is from the clean slab and the free atom, and is negative where the atom binds. A barrier for hopping is the highest saddle on the lowest route that was found from the adatom's lowest site to a copy of it, less that site's energy. A structure counts as rearranged, and not as a site, if an atom of the slab has left its place, or if the adatom lies over 2 Å below where it would touch the slab from above (by covalent radii). In an exchange the adatom takes a surface atom's place, and that atom becomes the adatom. Its barrier also counts from the lowest site.", "doubts": ["Some of these results are doubtful; see the notes after them."], "energies_eV": {"barrier for hopping, in the easiest direction": {"r²SCAN+rVV10": 1.208, "PBEsol": 1.747, "RPBE": 1.198}, "barrier for exchange with a surface atom": {"r²SCAN+rVV10": 0.008, "PBEsol": 0.0, "RPBE": 0.019}, "adsorption energy": {"r²SCAN+rVV10": -4.468, "PBEsol": -5.784, "RPBE": -4.382}, "energy after an exchange, from the adatom's lowest site": {"r²SCAN+rVV10": -2.587}, "adsorption energy in the rearranged structure": {"r²SCAN+rVV10": -6.946}}, "agreement_between_methods": ["The barrier for hopping spans 0.549 eV among these 3 methods, or 40% of their mean size.", "The adsorption energy spans 1.402 eV among these 3 methods, or 29% of their mean size.", "Of the easiest hop and exchange, exchange is lower in r²SCAN+rVV10, PBEsol and RPBE.", "They agree on the sign of each energy that more than one of them gives."], "routes_in_r²SCAN+rVV10": {"barrier for hopping, in the easiest direction": "Routes of this height span the whole plane. On the corrected potential one of them has 3 moves, of 1.4, 2.7 and 2.7 Å, and advances by (5.6, 0.0) Å.", "barrier for exchange with a surface atom": "On the corrected potential the Al atom that is pushed out ends 3.7 Å from where the adatom was."}, "sites_and_saddles_in_r²SCAN+rVV10": {"lowest site": {"nearest_neighbours_A": "1 Pd at 2.49, 2 Al at 2.53, 1 Al at 2.67, 2 Al at 2.77", "height_over_the_clean_slab's_outermost_atom_A": 1.01, "most_displaced_atom_of_the_slab": "Pd, by 1.21 Å, with its neighbours 2 Al at 2.42, 2 Al at 2.44, 1 W at 2.49 Å", "adatom's_Hirshfeld_moment_muB": 1.26, "cell's_moment_muB": 1.31, "change_in_the_work_function_eV": 0.0, "atoms_around_the_adatom_A": "W 0.00 0.00 0.00; Pd -1.67 0.97 -1.58; Al 0.95 -2.29 -0.50; Al 2.46 0.33 -0.50; Al 0.66 -0.38 -2.56; Al 0.69 2.54 -0.88; Al -1.85 -1.87 -0.88; Al -3.87 0.39 -0.69; Al -2.27 3.16 -0.69; Al -2.14 -0.56 -3.40; Al -0.58 2.14 -3.40"}, "saddle of the hop": {"energy_over_the_lowest_site_eV": 1.208, "place": "a bridge", "nearest_neighbours_A": "2 Al at 2.47, 1 Al at 2.65", "height_over_the_clean_slab's_outermost_atom_A": 1.76, "most_displaced_atom_of_the_slab": "Al, by 0.45 Å", "adatom's_Hirshfeld_moment_muB": 2.6, "cell's_moment_muB": 2.48, "change_in_the_work_function_eV": -0.15, "adatom's_rough_share_of_the_motion_along_the_path": 0.69, "atoms_around_the_adatom_A": "W 0.00 0.00 0.00; Al -0.75 -1.55 -1.77; Al 0.96 1.43 -1.77; Al 1.98 -1.14 -1.34; Pd -2.27 1.32 -1.90; Al -0.67 0.39 -3.88; Al -3.53 -1.23 -1.74; Al -0.70 3.68 -1.74"}, "saddle of the exchange": {"energy_over_the_lowest_site_eV": 0.008, "nearest_neighbours_A": "1 Pd at 2.47, 1 Al at 2.52, 1 Al at 2.56, 1 Al at 2.67, 1 Al at 2.75", "height_over_the_clean_slab's_outermost_atom_A": 0.87, "most_displaced_atom_of_the_slab": "Pd, by 1.33 Å, with its neighbours 1 Al at 2.38, 1 Al at 2.42, 2 Al at 2.45, 1 W at 2.47 Å", "adatom's_Hirshfeld_moment_muB": 1.21, "cell's_moment_muB": 1.19, "change_in_the_work_function_eV": 0.02, "adatom's_rough_share_of_the_motion_along_the_path": 0.25, "atoms_around_the_adatom_A": "W 0.00 0.00 0.00; Pd 1.59 1.18 -1.49; Al -1.02 -2.26 -0.44; Al -2.51 0.35 -0.40; Al -0.78 -0.35 -2.53; Al 1.80 -1.96 -0.69; Al -0.78 2.59 -0.77; Al 3.71 0.39 -0.56; Al 2.02 -0.52 -3.20; Al 2.18 3.27 -0.44; Al 0.43 2.20 -3.30"}, "end of the exchange": {"energy_over_the_lowest_site_eV": -2.587, "nearest_neighbours_A": "1 Al at 2.54, 2 Al at 2.61, 1 Al at 2.66, 1 Al at 2.70, 2 Al at 2.72, 1 Al at 2.74, 1 Pd at 3.03, 1 Pd at 3.18", "height_over_the_clean_slab's_outermost_atom_A": -0.21, "most_displaced_atom_of_the_slab": "Al, by 2.37 Å, with its neighbours 1 Pd at 2.49, 1 W at 2.54 Å", "place": "in the place of the atom that it pushed out", "adatom's_Hirshfeld_moment_muB": 0.0, "change_in_the_work_function_eV": 0.07, "atoms_around_the_adatom_A": "W 0.00 0.00 0.00; Al 0.75 1.41 1.97; Al 0.10 1.65 -2.02; Al -1.36 -0.86 -2.06; Al 1.45 -0.80 -2.08; Al -2.68 -0.15 0.26; Al 1.30 -2.37 0.27; Al -1.36 2.35 0.23; Al 2.73 0.05 0.22; Pd -1.44 -2.67 0.01; Pd 1.74 2.66 0.05; Al -2.76 1.57 -2.05; Al 0.07 -3.30 -2.06; Al 2.94 1.63 -2.07"}, "other site 1": {"energy_over_the_lowest_site_eV": 1.066, "place": "an fcc hollow (above no atom of the second layer)", "nearest_neighbours_A": "3 Al at 2.53", "height_over_the_clean_slab's_outermost_atom_A": 1.99, "most_displaced_atom_of_the_slab": "Pd, by 0.18 Å", "adatom's_Hirshfeld_moment_muB": 2.8, "cell's_moment_muB": 2.59, "change_in_the_work_function_eV": -0.25, "atoms_around_the_adatom_A": "W 0.00 0.00 0.00; Al 0.00 1.71 -1.86; Al -1.48 -0.86 -1.86; Al 1.48 -0.86 -1.86; Pd 2.97 1.71 -2.23; Pd -2.97 1.71 -2.23; Pd 0.00 -3.43 -2.23"}, "rearranged structure": {"energy_over_the_lowest_site_eV": -2.478, "nearest_neighbours_A": "1 Al at 2.58, 1 Al at 2.63, 2 Al at 2.67, 1 Al at 2.73, 1 Al at 2.74, 1 Al at 2.75, 1 Al at 2.76, 1 Pd at 3.00", "height_over_the_clean_slab's_outermost_atom_A": -0.21, "most_displaced_atom_of_the_slab": "Pd, by 2.87 Å, with its neighbours 1 Al at 2.50, 1 Al at 2.61, 2 Al at 2.64, 1 Al at 2.68, 1 Al at 2.70, 1 Al at 2.79, 1 Al at 2.95, 1 W at 3.00, 1 Pd at 3.03 Å", "adatom's_Hirshfeld_moment_muB": 0.0, "change_in_the_work_function_eV": 0.1, "atoms_around_the_adatom_A": "W 0.00 0.00 0.00; Al -0.06 1.55 -2.06; Al 1.36 -0.92 -2.05; Al 1.34 2.29 0.32; Al -1.46 -0.92 -2.04; Al 2.71 -0.11 0.28; Al -1.47 2.30 0.28; Al -2.73 -0.19 0.30; Al 1.19 -2.47 0.27; Pd -1.43 -2.64 0.04; Al 2.77 1.50 -2.10; Al -2.88 1.51 -2.09; Al -0.09 -3.39 -2.11"}}, "in_the_other_searches": {"PBEsol": {"lowest site": {"nearest_neighbours_A": "1 Pd at 2.51, 2 Al at 2.53, 1 Al at 2.59, 2 Al at 2.70", "size_of_the_adatom's_moment_muB": 0.0}, "saddle of the easiest hop": {"place": "a bridge", "nearest_neighbours_A": "2 Al at 2.43, 1 Al at 2.59", "size_of_the_adatom's_moment_muB": 1.7}}}, "clean_surface": {"work_function_eV": {"r²SCAN+rVV10": 4.14, "PBEsol": 4.11, "RPBE": 3.97}, "top_layer's_d_band_centre_from_the_Fermi_level_eV": {"r²SCAN+rVV10": {"Pd": -3.28}}}, "free_atom": {"moment_muB": {"r²SCAN+rVV10": 6.0, "PBEsol": 6.0, "RPBE": 6.0}, "note": "Each is that method's lowest state, while the real atom has 4 unpaired electrons (by ASE's table)."}, "notes_on_the_results": {"doubts": ["PBEsol converged on a lower minimum than the one given, which the search's last paths don't include, so it may have missed a lower site.", "The search met a structure in which the atom has gone beneath the surface, or displaced or reacted with its atoms, and which is 2.48 eV lower in r²SCAN+rVV10 and 2.78 eV lower in PBEsol. So any barriers are those of a metastable adatom, and the barrier to that structure, which wasn't calculated, may be lower.", "In r²SCAN+rVV10 and PBEsol a path between sites that is lower than the hop leads down into a rearranged structure, on the corrected potential. It wasn't counted as a hop, so the atom may well sink or react before it hops, and no rates are given.", "At the lowest site one of the slab's atoms has moved by 1.2 Å, so the adatom is partly embedded or the surface has buckled under it.", "The methods give the adatom unlike spins at its lowest site, with 1.3 μB in r²SCAN+rVV10, 0.0 μB in PBEsol and 0.0 μB in RPBE."]}, "run_times": ["r²SCAN+rVV10 relaxation of a bulk metal in the DFT code (1 atoms): 7 s on 8 vCPUs (AMD EPYC).", "r²SCAN+rVV10 relaxation of a clean slab (64 atoms): 115 s on 16 vCPUs (AMD EPYC).", "search for sites and paths on the learned potential PET-MAD-S v1.6.0 (65 atoms): 936 s on 8 vCPUs (AMD EPYC).", "r²SCAN+rVV10 single points that steer the search in the DFT code, 11 runs (65 atoms): 11 to 19 s each on one H100.", "search for sites and paths on the learned potential PET-OMat-S v1.0.0, corrected to the DFT points so far, 8 runs (65 atoms): 163 to 1,390 s each on 8 vCPUs (AMD EPYC, Intel Xeon).", "r²SCAN+rVV10 points that settle a minimum, and its search for lower states, in the DFT code, 4 runs (65 atoms): 25 to 33 s each on one H100.", "r²SCAN+rVV10 points that settle a saddle, and its search for lower states, in the DFT code, 2 runs (65 atoms): 27 to 42 s each on one H100.", "r²SCAN+rVV10 single point of a clean slab, with the search for lower states, in the DFT code (64 atoms): 16 s on one H100.", "r²SCAN+rVV10 states of a free atom in the DFT code (1 atoms): 31 s on 8 vCPUs (AMD EPYC).", "r²SCAN+rVV10 single points for the adatom's vibrations in the DFT code, 2 runs (65 atoms): 24 to 29 s each on one H100.", "PBEsol relaxation of a bulk metal in the DFT code (1 atoms): 5 s on 8 vCPUs (AMD EPYC).", "PBEsol relaxation of a clean slab, 2 runs (64 atoms): 8 to 15 s each on one H100.", "PBEsol single point of a clean slab, with the search for lower states, in the DFT code (64 atoms): 16 s on one H100.", "PBEsol states of a free atom in the DFT code (1 atoms): 13 s on 8 vCPUs (AMD EPYC).", "PBEsol points that settle a minimum, and its search for lower states, in the DFT code, 5 runs (65 atoms): 21 to 49 s each on one H100.", "PBEsol points that settle a saddle, and its search for lower states, in the DFT code, 3 runs (65 atoms): 29 to 41 s each on one H100.", "PBEsol single points that steer the search in the DFT code, 5 runs (65 atoms): 9 to 13 s each on one H100.", "search for sites and paths on the learned potential PET-OMat-S v1.0.0, corrected to the DFT points so far (65 atoms): 237 s on 16 vCPUs (Intel Xeon).", "RPBE relaxation of a bulk metal in the DFT code (1 atoms): 6 s on 8 vCPUs (AMD EPYC).", "RPBE relaxation of a clean slab, 2 runs (64 atoms): 11 to 14 s each on one H100.", "RPBE single point of a clean slab, with the search for lower states, in the DFT code (64 atoms): 15 s on one H100.", "RPBE states of a free atom in the DFT code (1 atoms): 13 s on 8 vCPUs (AMD EPYC).", "RPBE points that settle a minimum, and its search for lower states, in the DFT code (65 atoms): 38 s on one H100.", "RPBE points that settle a saddle, and its search for lower states, in the DFT code, 2 runs (65 atoms): 27 to 58 s each on one H100."]}